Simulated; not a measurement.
{"material": "W on CdTe(110)", "family": "semiconductors under one contact", "design": {"semiconductor": "CdTe", "face": "(110)", "contact": "W"}, "name": "W on CdTe(110)", "semiconductor": "CdTe", "semiconductor_face": "(110)", "contact": "W", "contact_structure": "bcc", "contact_space_group": "Im-3m", "spin": "none, so any magnetic order is left out", "terminating_element": null, "segregated_element": null, "method": "Periodic cells of alternating semiconductor and contact, each with two interfaces and its own orientation of the contact, which takes the strain. The learned potential PET-MAD chose each cell's endings and arrangement. Our DFT code then relaxed all but the semiconductor's middle in r²SCAN (PAW, 480 eV). A barrier joins r²SCAN's Fermi level to the bulk's HSE06 band edges through the electrostatic potential in that middle, with spin–orbit coupling in the valence edge. It and the interface energy are means of the cell's two interfaces. The interface energy is against the bulk semiconductor and the strained contact, whose strain energy is the learned potential's, at the chemical potentials given, which are in the middle of any range that is left free, and against the pure element for any added atoms. That with no reservoir has each cell at the potentials that favour it least, of those that the two crystals allow. A relaxation has settled once its forces are under 0.12 eV/Å and the next step promises under 0.03 eV, or once they are under 0.35 eV/Å and two steps have gained under 0.03 eV.", "check_against_measurements": {"summary": "The calculated electron barriers were compared with 84 published values, for cleanly laid metals and a few silicides on 16 semiconductors, and their difference between two semiconductors under one contact was 0.42 eV off (root mean square), or 0.38 eV without two partly finished cases. Diamond, SiC, GaN and ZnO were then set aside, as their barriers had been 0.6 to 1.2 eV off in separate checks of changing the contact, and on the other eleven it was 0.30 eV off, against 0.58 eV for predicting none, with barriers that were 0.16 eV too low on average, and nearly 0.4 eV on ZnS, ZnTe and CdTe. The difference between two contacts on one III–V crystal was worse than predicting none, and so was that between two nitrides or other such compounds on Si or Ge. On Ge, counting a later comparison, six of the seven contacts that were calculated under 0.35 eV measure 0.49 to 0.60. The ordered alloys, InAs, GaSb, AlSb, AlP, BP, BAs, BeTe, CdSe, the polar faces of CdS, compound contacts on any of these but Si and Ge, hole barriers, interface energies and the effect of changing the face are unchecked.", "properties": {"electron barrier": {"bar": "missed, with an error in a change of 0.42 eV, against a bar of 0.40 and 1.50 for predicting no change, once two partly finished cases are counted", "least_change_taken_as_resolved": "0.45 eV"}}, "failed": {"a barrier's change between two contacts on one III–V crystal": "an error in a change of 0.22 eV, against a bar of 0.40 and 0.17 for predicting no change", "a barrier's change between two nitrides or other such compounds on Si or Ge": "an error in a change of 0.36 eV, against a bar of 0.40 and 0.26 for predicting no change"}}, "notes": ["every interface is clean and at 0 K; the search lets the outer 3 to 4 Å of each crystal mix, which for a reactive metal can take up most or all of the contact, as that may be only 11 Å thick", "the search is short and can miss the lowest arrangement, and the barriers have no image lowering or band bending", "the k-mesh is shifted to leave out the zone's centre, so states at a band's very edge aren't sampled; a negative barrier means that the Fermi level lies in the band, and its size is rough", "VASP supplied the band edges' small steps from the k-mesh to the true extrema, and the spin–orbit shift"], "caution": "Some of these results are doubtful; see the notes after them.", "electron_barrier_eV": -0.24, "hole_barrier_eV": 1.48, "hse06_band_gap_eV": 1.24, "interface_energy_J_per_m2": 2.09, "interface_energy_with_no_reservoir_J_per_m2": 2.54, "values_are": "means over the cells", "cells_without_a_result": 0, "barrier_standard_error_eV": 0.11, "barrier_standard_error_is": "from these cells' scatter", "chemical_potentials_against_the_elements_eV": {"Cd": -0.57, "Te": -0.57, "W": 0.0}, "cells": [{"contact_face": "(110)", "contact_strains_percent": [3.5, 3.5], "area_angstrom2": 60.9, "formula": "Cd24Te30W56", "electron_barrier_eV": -0.36, "hole_barrier_eV": 1.6, "interface_energy_J_per_m2": 1.97, "rough_electron_barriers_at_the_semiconductors_upper_and_lower_faces_from_the_field_in_its_middle_eV": [-0.27, -0.44], "k_mesh": [4, 4, 1], "largest_force_eV_per_angstrom": 0.052, "relaxation_settled": true, "thickest_mixed_layer_angstrom": 0.0, "contact_atoms": 56, "contact_atoms_over_3.6_angstrom_from_the_semiconductors": 40, "structure_from_the_learned_potential": {"lattice_angstrom": [[4.639, 6.561, 0.0], [-4.639, 6.561, 0.0], [0.394, 3.94, 46.897]], "species": ["W", "W", "W", "W", "W", "W", "W", "W", "W", "W", "W", "W", "W", "W", "W", "W", "Te", "Te", "Te", "Te", "Cd", "Te", "Te", "Cd", "Cd", "Te", "Cd", "Te", "Cd", "Te", "Te", "Cd", "Cd", "Te", "Te", "Cd", "Cd", "Te", "Te", "Cd", "Cd", "Te", "Te", "Cd", "Cd", "Te", "Te", "Cd", "Cd", "Te", "Te", "Cd", "Cd", "Te", "Te", "Cd", "Cd", "Cd", "Te", "Cd", "Te", "Cd", "Cd", "Te", "Te", "Cd", "Te", "Te", "Te", "Te", "W", "W", "W", "W", "W", "W", "W", "W", "W", "W", "W", "W", "W", "W", "W", "W", "W", "W", "W", "W", "W", "W", "W", "W", "W", "W", "W", "W", "W", "W", "W", "W", "W", "W", "W", "W", "W", "W", "W", "W"], "cartesian_positions_angstrom": [[0.94, 11.692, -19.251], [-1.378, 6.826, -19.243], [3.239, 6.763, -19.232], [0.933, 1.868, -19.22], [0.941, 5.144, -19.209], [0.93, 8.442, -19.201], [-1.395, 10.06, -19.194], [-1.376, 3.499, -19.175], [-1.398, 5.234, -17.179], [3.328, 5.143, -17.123], [-3.722, 6.773, -17.113], [3.273, 8.374, -17.113], [-1.426, 8.421, -17.06], [0.92, 6.803, -17.005], [0.947, 10.055, -16.976], [0.875, 3.544, -16.922], [-1.53, 3.621, -15.002], [1.761, 5.254, -14.895], [-3.201, 8.227, -14.875], [0.18, 8.38, -14.852], [0.199, 11.827, -14.626], [0.034, 11.573, -11.794], [-0.053, 5.186, -11.694], [2.222, 3.704, -11.188], [-2.246, 3.658, -11.055], [-2.296, 8.259, -9.27], [-4.6, 6.64, -9.341], [2.313, 8.176, -9.217], [-0.019, 6.539, -9.246], [0.007, 11.518, -7.047], [-0.003, 4.92, -6.954], [-2.308, 9.872, -6.888], [-2.325, 3.303, -6.884], [-2.32, 8.201, -4.639], [2.32, 8.201, -4.639], [-4.639, 6.561, -4.639], [0.0, 6.561, -4.639], [0.0, 11.481, -2.32], [0.0, 4.92, -2.32], [-2.32, 9.841, -2.32], [-2.32, 3.28, -2.32], [-2.32, 8.201, 0.0], [2.32, 8.201, 0.0], [-4.639, 6.561, 0.0], [0.0, 6.561, 0.0], [0.0, 11.481, 2.32], [0.0, 4.92, 2.32], [-2.32, 9.841, 2.32], [-2.32, 3.28, 2.32], [-2.32, 8.201, 4.639], [2.32, 8.201, 4.639], [-4.639, 6.561, 4.639], [0.0, 6.561, 4.639], [0.026, 11.504, 7.0], [-0.014, 4.905, 6.95], [-2.303, 9.888, 6.88], [-2.324, 3.259, 6.942], [-4.561, 6.661, 9.25], [2.302, 8.124, 9.269], [-0.044, 6.488, 9.272], [-2.262, 8.28, 9.252], [2.257, 3.759, 11.15], [-2.24, 3.366, 11.367], [0.11, 11.587, 11.637], [-0.09, 5.087, 11.696], [0.553, 12.245, 14.358], [0.635, 2.54, 14.584], [1.903, 9.283, 14.58], [2.134, 5.728, 14.621], [-1.08, 7.356, 14.732], [1.265, 7.432, 16.64], [-3.286, 7.445, 16.71], [1.321, 4.164, 16.731], [-1.016, 2.538, 16.778], [1.306, 10.729, 16.824], [-0.989, 9.149, 16.855], [3.711, 5.812, 16.85], [-1.007, 5.722, 16.901], [-0.982, 7.45, 18.904], [3.638, 7.453, 18.919], [1.321, 2.506, 18.931], [1.334, 5.812, 18.933], [1.331, 9.083, 18.941], [-1.006, 10.751, 18.961], [-0.983, 4.124, 18.964], [-3.306, 5.808, 18.971], [1.327, 4.164, 21.12], [1.322, 7.443, 21.115], [-0.992, 9.085, 21.13], [-0.992, 2.52, 21.127], [1.327, 10.724, 21.126], [3.645, 5.806, 21.129], [-0.987, 5.806, 21.136], [-3.306, 7.446, 21.116], [1.33, 5.807, 23.308], [1.33, 9.082, 23.314], [-0.992, 10.723, 23.311], [-0.992, 4.166, 23.311], [-3.312, 5.804, 23.314], [3.647, 7.445, 23.311], [-0.992, 7.444, 23.311], [1.326, 2.524, 23.308], [1.322, 7.449, 25.507], [1.328, 10.726, 25.502], [3.647, 5.811, 25.494], [-0.993, 5.804, 25.493], [-3.306, 7.444, 25.505], [-0.994, 2.524, 25.494], [-0.987, 9.085, 25.486], [1.327, 4.166, 25.495]]}, "structure_relaxed_in_r2scan": {"lattice_angstrom": [[4.639, 6.561, 0.0], [-4.639, 6.561, 0.0], [0.395, 3.93, 46.826]], "species": ["W", "W", "W", "W", "W", "W", "W", "W", "W", "W", "W", "W", "W", "W", "W", "W", "Te", "Te", "Te", "Te", "Cd", "Te", "Te", "Cd", "Cd", "Te", "Cd", "Te", "Cd", "Te", "Te", "Cd", "Cd", "Te", "Te", "Cd", "Cd", "Te", "Te", "Cd", "Cd", "Te", "Te", "Cd", "Cd", "Te", "Te", "Cd", "Cd", "Te", "Te", "Cd", "Cd", "Te", "Te", "Cd", "Cd", "Cd", "Te", "Cd", "Te", "Cd", "Cd", "Te", "Te", "Cd", "Te", "Te", "Te", "Te", "W", "W", "W", "W", "W", "W", "W", "W", "W", "W", "W", "W", "W", "W", "W", "W", "W", "W", "W", "W", "W", "W", "W", "W", "W", "W", "W", "W", "W", "W", "W", "W", "W", "W", "W", "W", "W", "W", "W", "W"], "cartesian_positions_angstrom": [[0.933, 11.698, -19.226], [-1.38, 6.822, -19.215], [3.229, 6.782, -19.206], [0.927, 1.874, -19.205], [0.938, 5.145, -19.19], [0.915, 8.455, -19.176], [-1.405, 10.072, -19.172], [-1.387, 3.512, -19.162], [-1.402, 5.189, -17.165], [3.32, 5.165, -17.118], [-3.722, 6.794, -17.115], [3.268, 8.415, -17.123], [-1.433, 8.426, -17.088], [0.915, 6.786, -16.997], [0.929, 10.044, -16.976], [0.899, 3.542, -16.902], [-1.575, 3.61, -14.958], [1.807, 5.243, -14.889], [-3.2, 8.212, -14.856], [0.142, 8.356, -14.861], [0.275, 11.84, -14.708], [0.022, 11.55, -11.788], [-0.058, 5.163, -11.694], [2.227, 3.663, -11.272], [-2.266, 3.626, -11.122], [-2.306, 8.241, -9.286], [-4.601, 6.583, -9.391], [2.32, 8.163, -9.226], [-0.019, 6.521, -9.274], [0.007, 11.52, -7.02], [-0.002, 4.926, -6.936], [-2.31, 9.856, -6.94], [-2.326, 3.292, -6.932], [-2.32, 8.201, -4.639], [2.32, 8.201, -4.639], [-4.639, 6.561, -4.639], [0.0, 6.561, -4.639], [0.0, 11.481, -2.32], [0.0, 4.92, -2.32], [-2.32, 9.841, -2.32], [-2.32, 3.28, -2.32], [-2.32, 8.201, 0.0], [2.32, 8.201, 0.0], [-4.639, 6.561, 0.0], [0.0, 6.561, 0.0], [0.0, 11.481, 2.32], [0.0, 4.92, 2.32], [-2.32, 9.841, 2.32], [-2.32, 3.28, 2.32], [-2.32, 8.201, 4.639], [2.32, 8.201, 4.639], [-4.639, 6.561, 4.639], [0.0, 6.561, 4.639], [0.03, 11.508, 6.983], [-0.005, 4.91, 6.927], [-2.297, 9.87, 6.935], [-2.317, 3.255, 6.984], [-4.569, 6.621, 9.299], [2.316, 8.137, 9.279], [-0.022, 6.479, 9.283], [-2.261, 8.258, 9.269], [2.29, 3.732, 11.21], [-2.222, 3.351, 11.457], [0.122, 11.574, 11.647], [-0.055, 5.086, 11.68], [0.625, 12.272, 14.435], [0.577, 2.576, 14.609], [1.864, 9.322, 14.588], [2.176, 5.73, 14.64], [-1.151, 7.346, 14.711], [1.285, 7.433, 16.644], [-3.31, 7.465, 16.726], [1.309, 4.173, 16.742], [-1.031, 2.538, 16.827], [1.308, 10.725, 16.848], [-0.985, 9.11, 16.873], [3.711, 5.79, 16.859], [-1.009, 5.768, 16.911], [-0.992, 7.448, 18.908], [3.627, 7.45, 18.912], [1.309, 2.502, 18.923], [1.333, 5.82, 18.931], [1.324, 9.088, 18.946], [-1.015, 10.739, 18.951], [-0.985, 4.135, 18.958], [-3.312, 5.815, 18.966], [1.325, 4.164, 21.116], [1.319, 7.44, 21.102], [-0.999, 9.082, 21.124], [-0.993, 2.518, 21.123], [1.32, 10.72, 21.112], [3.642, 5.804, 21.124], [-0.997, 5.808, 21.126], [-3.313, 7.446, 21.106], [1.327, 5.806, 23.28], [1.326, 9.083, 23.288], [-0.998, 10.724, 23.284], [-0.998, 4.166, 23.283], [-3.316, 5.804, 23.286], [3.639, 7.444, 23.285], [-0.995, 7.444, 23.284], [1.324, 2.525, 23.284], [1.318, 7.45, 25.466], [1.325, 10.726, 25.451], [3.645, 5.81, 25.446], [-0.998, 5.808, 25.446], [-3.312, 7.442, 25.461], [-0.997, 2.526, 25.443], [-0.996, 9.081, 25.443], [1.32, 4.168, 25.455]]}}, {"contact_face": "(110)", "contact_strains_percent": [-2.4, -2.4], "area_angstrom2": 60.9, "formula": "Cd24Te30W54", "electron_barrier_eV": -0.4, "hole_barrier_eV": 1.64, "interface_energy_J_per_m2": 2.11, "k_mesh": [4, 4, 1], "largest_force_eV_per_angstrom": 0.096, "relaxation_settled": true, "thickest_mixed_layer_angstrom": 0.0, "contact_atoms": 54, "contact_atoms_over_3.6_angstrom_from_the_semiconductors": 36, "structure_from_the_learned_potential": {"lattice_angstrom": [[4.639, 6.561, 0.0], [-4.639, 6.561, 0.0], [-0.517, 3.783, 45.57]], "species": ["W", "W", "W", "W", "W", "W", "W", "W", "W", "W", "W", "W", "W", "W", "W", "W", "W", "W", "Te", "Te", "Te", "Te", "Cd", "Te", "Te", "Cd", "Cd", "Te", "Cd", "Cd", "Te", "Te", "Te", "Cd", "Cd", "Te", "Te", "Cd", "Cd", "Te", "Te", "Cd", "Cd", "Te", "Te", "Cd", "Cd", "Te", "Te", "Cd", "Cd", "Te", "Te", "Cd", "Cd", "Te", "Te", "Cd", "Cd", "Cd", "Te", "Te", "Cd", "Cd", "Cd", "Te", "Te", "Cd", "Te", "Te", "Te", "Te", "W", "W", "W", "W", "W", "W", "W", "W", "W", "W", "W", "W", "W", "W", "W", "W", "W", "W", "W", "W", "W", "W", "W", "W", "W", "W", "W", "W", "W", "W", "W", "W", "W", "W", "W", "W"], "cartesian_positions_angstrom": [[2.088, 8.063, -19.309], [0.547, 1.513, -19.305], [-1.004, 8.077, -19.301], [3.635, 5.9, -19.299], [0.548, 10.26, -19.296], [2.086, 3.705, -19.29], [0.546, 5.896, -19.289], [-1.002, 3.694, -19.286], [-2.548, 5.899, -19.274], [2.088, 10.224, -17.071], [-0.999, 10.328, -17.071], [0.549, 3.722, -17.048], [-0.994, 1.5, -17.03], [-4.083, 5.888, -17.021], [-1.02, 5.867, -17.015], [2.084, 5.878, -17.003], [0.519, 8.075, -17.004], [-2.523, 8.104, -16.992], [0.528, 2.013, -14.803], [-0.95, 8.869, -14.796], [2.106, 7.667, -14.793], [-2.609, 5.133, -14.783], [0.544, 5.107, -14.504], [-0.149, 11.718, -11.797], [0.035, 5.022, -11.696], [-2.464, 3.78, -11.191], [2.368, 3.612, -10.976], [2.326, 8.308, -9.282], [4.548, 6.518, -9.336], [0.052, 6.664, -9.284], [-2.365, 8.117, -9.176], [-0.025, 11.5, -6.993], [0.003, 4.951, -7.019], [-2.33, 9.86, -6.882], [-2.328, 3.327, -6.881], [-2.32, 8.201, -4.639], [2.32, 8.201, -4.639], [-4.639, 6.561, -4.639], [0.0, 6.561, -4.639], [0.0, 11.481, -2.32], [0.0, 4.92, -2.32], [-2.32, 9.841, -2.32], [-2.32, 3.28, -2.32], [-2.32, 8.201, 0.0], [2.32, 8.201, 0.0], [-4.639, 6.561, 0.0], [0.0, 6.561, 0.0], [0.0, 11.481, 2.32], [0.0, 4.92, 2.32], [-2.32, 9.841, 2.32], [-2.32, 3.28, 2.32], [-2.32, 8.201, 4.639], [2.32, 8.201, 4.639], [-4.639, 6.561, 4.639], [0.0, 6.561, 4.639], [0.008, 11.54, 7.07], [0.009, 4.912, 6.939], [-2.289, 9.876, 6.884], [-2.329, 3.318, 6.882], [0.014, 6.538, 9.227], [-2.287, 8.211, 9.23], [2.312, 8.214, 9.229], [-4.627, 6.637, 9.41], [2.311, 3.713, 11.067], [-2.253, 3.715, 11.066], [0.027, 5.142, 11.65], [0.026, 11.602, 11.875], [0.03, 11.973, 14.769], [0.032, 2.099, 14.811], [0.037, 8.488, 14.833], [-1.644, 5.299, 15.014], [1.702, 5.289, 15.015], [1.564, 3.104, 17.045], [-1.497, 3.102, 17.046], [-1.495, 7.486, 17.054], [1.561, 7.484, 17.054], [0.033, 9.718, 17.222], [0.033, 0.877, 17.224], [0.031, 5.293, 17.219], [-3.086, 5.295, 17.284], [3.148, 5.295, 17.285], [0.03, 3.102, 19.372], [0.031, 7.489, 19.375], [-1.525, 9.657, 19.423], [1.586, 9.657, 19.423], [-3.053, 7.494, 19.423], [3.115, 7.494, 19.423], [1.574, 5.295, 19.444], [-1.513, 5.294, 19.444], [0.03, 11.856, 19.514], [3.117, 5.296, 21.722], [1.574, 3.106, 21.706], [0.029, 0.934, 21.712], [1.573, 7.486, 21.707], [0.029, 5.296, 21.704], [-1.516, 3.107, 21.705], [0.028, 9.658, 21.714], [-1.517, 7.486, 21.706], [-3.061, 5.296, 21.722], [1.574, 5.296, 23.996], [0.029, 3.109, 23.994], [3.12, 7.487, 23.996], [0.027, 7.486, 23.995], [-1.516, 5.299, 23.992], [1.574, 9.668, 23.998], [-1.52, 9.667, 24.0], [-3.065, 7.488, 23.998], [0.026, 11.858, 23.997]]}, "structure_relaxed_in_r2scan": {"lattice_angstrom": [[4.639, 6.561, 0.0], [-4.639, 6.561, 0.0], [-0.522, 3.779, 45.557]], "species": ["W", "W", "W", "W", "W", "W", "W", "W", "W", "W", "W", "W", "W", "W", "W", "W", "W", "W", "Te", "Te", "Te", "Te", "Cd", "Te", "Te", "Cd", "Cd", "Te", "Cd", "Cd", "Te", "Te", "Te", "Cd", "Cd", "Te", "Te", "Cd", "Cd", "Te", "Te", "Cd", "Cd", "Te", "Te", "Cd", "Cd", "Te", "Te", "Cd", "Cd", "Te", "Te", "Cd", "Cd", "Te", "Te", "Cd", "Cd", "Cd", "Te", "Te", "Cd", "Cd", "Cd", "Te", "Te", "Cd", "Te", "Te", "Te", "Te", "W", "W", "W", "W", "W", "W", "W", "W", "W", "W", "W", "W", "W", "W", "W", "W", "W", "W", "W", "W", "W", "W", "W", "W", "W", "W", "W", "W", "W", "W", "W", "W", "W", "W", "W", "W"], "cartesian_positions_angstrom": [[2.1, 8.065, -19.299], [0.554, 1.515, -19.299], [-0.993, 8.076, -19.296], [3.64, 5.904, -19.293], [0.549, 10.269, -19.291], [2.102, 3.705, -19.284], [0.562, 5.9, -19.288], [-0.987, 3.708, -19.29], [-2.54, 5.892, -19.27], [2.105, 10.23, -17.079], [-0.984, 10.33, -17.049], [0.563, 3.734, -17.052], [-0.967, 1.504, -17.058], [-4.053, 5.87, -17.026], [-1.021, 5.854, -17.003], [2.107, 5.868, -17.012], [0.531, 8.076, -17.048], [-2.517, 8.116, -17.023], [0.519, 2.04, -14.796], [-0.938, 8.83, -14.792], [2.135, 7.575, -14.782], [-2.623, 5.106, -14.753], [0.531, 5.112, -14.552], [-0.183, 11.724, -11.776], [0.001, 5.006, -11.66], [-2.488, 3.74, -11.319], [2.329, 3.616, -10.991], [2.3, 8.307, -9.306], [4.532, 6.52, -9.346], [0.038, 6.624, -9.316], [-2.371, 8.118, -9.166], [-0.028, 11.508, -6.963], [-0.004, 4.956, -6.983], [-2.338, 9.863, -6.921], [-2.334, 3.314, -6.94], [-2.32, 8.201, -4.639], [2.32, 8.201, -4.639], [-4.639, 6.561, -4.639], [0.0, 6.561, -4.639], [0.0, 11.481, -2.32], [0.0, 4.92, -2.32], [-2.32, 9.841, -2.32], [-2.32, 3.28, -2.32], [-2.32, 8.201, 0.0], [2.32, 8.201, 0.0], [-4.639, 6.561, 0.0], [0.0, 6.561, 0.0], [0.0, 11.481, 2.32], [0.0, 4.92, 2.32], [-2.32, 9.841, 2.32], [-2.32, 3.28, 2.32], [-2.32, 8.201, 4.639], [2.32, 8.201, 4.639], [-4.639, 6.561, 4.639], [0.0, 6.561, 4.639], [0.008, 11.542, 7.028], [0.008, 4.916, 6.914], [-2.289, 9.871, 6.92], [-2.333, 3.312, 6.919], [0.015, 6.524, 9.243], [-2.292, 8.198, 9.216], [2.321, 8.198, 9.215], [-4.625, 6.59, 9.436], [2.315, 3.695, 11.084], [-2.274, 3.696, 11.082], [0.02, 5.118, 11.631], [0.02, 11.587, 11.83], [0.027, 11.973, 14.882], [0.03, 2.055, 14.801], [0.026, 8.534, 14.816], [-1.665, 5.281, 15.0], [1.717, 5.294, 15.0], [1.554, 3.087, 17.091], [-1.502, 3.084, 17.089], [-1.5, 7.517, 17.093], [1.553, 7.515, 17.092], [0.027, 9.719, 17.215], [0.026, 0.892, 17.23], [0.025, 5.299, 17.221], [-3.044, 5.298, 17.314], [3.097, 5.302, 17.31], [0.029, 3.107, 19.387], [0.027, 7.498, 19.382], [-1.527, 9.672, 19.438], [1.58, 9.671, 19.44], [-3.058, 7.489, 19.443], [3.114, 7.492, 19.438], [1.576, 5.302, 19.468], [-1.519, 5.3, 19.465], [0.027, 11.86, 19.507], [3.12, 5.3, 21.733], [1.574, 3.113, 21.713], [0.03, 0.935, 21.715], [1.574, 7.485, 21.715], [0.03, 5.301, 21.725], [-1.516, 3.116, 21.716], [0.027, 9.666, 21.717], [-1.516, 7.485, 21.713], [-3.065, 5.299, 21.74], [1.576, 5.294, 23.989], [0.032, 3.111, 23.983], [3.121, 7.486, 23.984], [0.033, 7.484, 23.984], [-1.512, 5.301, 23.989], [1.577, 9.668, 23.993], [-1.516, 9.673, 23.983], [-3.061, 7.492, 23.986], [0.031, 11.863, 23.977]]}}, {"contact_face": "(110)", "contact_strains_percent": [-2.4, -2.4], "area_angstrom2": 60.9, "formula": "Cd24Te29W54", "electron_barrier_eV": -0.28, "hole_barrier_eV": 1.53, "interface_energy_J_per_m2": 2.1, "rough_electron_barriers_at_the_semiconductors_upper_and_lower_faces_from_the_field_in_its_middle_eV": [-0.44, -0.13], "k_mesh": [4, 4, 1], "largest_force_eV_per_angstrom": 0.042, "relaxation_settled": true, "thickest_mixed_layer_angstrom": 0.0, "contact_atoms": 54, "contact_atoms_over_3.6_angstrom_from_the_semiconductors": 36, "structure_from_the_learned_potential": {"lattice_angstrom": [[4.639, 6.561, 0.0], [-4.639, 6.561, 0.0], [0.713, -3.932, 45.053]], "species": ["W", "W", "W", "W", "W", "W", "W", "W", "W", "W", "W", "W", "W", "W", "W", "W", "W", "W", "Te", "Te", "Te", "Cd", "Te", "Te", "Cd", "Cd", "Te", "Cd", "Te", "Cd", "Te", "Te", "Cd", "Cd", "Te", "Te", "Cd", "Cd", "Te", "Te", "Cd", "Cd", "Te", "Te", "Cd", "Cd", "Te", "Te", "Cd", "Cd", "Te", "Te", "Cd", "Cd", "Te", "Te", "Cd", "Cd", "Cd", "Te", "Te", "Cd", "Cd", "Cd", "Te", "Te", "Cd", "Te", "Te", "Te", "Te", "W", "W", "W", "W", "W", "W", "W", "W", "W", "W", "W", "W", "W", "W", "W", "W", "W", "W", "W", "W", "W", "W", "W", "W", "W", "W", "W", "W", "W", "W", "W", "W", "W", "W", "W", "W"], "cartesian_positions_angstrom": [[-0.402, 4.144, -18.993], [-2.993, 4.911, -18.984], [-1.435, 7.088, -18.983], [1.137, 6.388, -18.981], [2.162, 3.447, -18.971], [3.723, 5.629, -18.961], [2.682, 8.546, -18.941], [0.098, 9.273, -18.926], [0.625, 1.263, -18.92], [-0.897, 5.594, -16.821], [1.641, 4.949, -16.792], [2.145, 10.035, -16.751], [-0.414, 10.727, -16.693], [3.22, 7.079, -16.693], [-3.479, 6.35, -16.685], [-1.954, 8.544, -16.682], [0.093, 2.734, -16.608], [0.621, 7.82, -16.6], [-1.495, 6.839, -14.548], [1.949, 3.522, -14.528], [2.512, 8.602, -14.457], [-0.219, 12.406, -14.232], [-0.011, 5.135, -11.699], [0.044, 11.525, -11.604], [-2.186, 3.43, -11.451], [2.232, 3.611, -11.196], [2.288, 8.199, -9.315], [-0.022, 6.508, -9.261], [-2.304, 8.213, -9.24], [-0.0, 0.075, -9.246], [0.007, 11.493, -6.988], [-0.008, 4.913, -6.951], [-2.314, 9.867, -6.9], [-2.322, 3.271, -6.943], [-2.32, 8.201, -4.639], [2.32, 8.201, -4.639], [-4.639, 6.561, -4.639], [0.0, 6.561, -4.639], [0.0, 11.481, -2.32], [0.0, 4.92, -2.32], [-2.32, 9.841, -2.32], [-2.32, 3.28, -2.32], [-2.32, 8.201, 0.0], [2.32, 8.201, 0.0], [-4.639, 6.561, 0.0], [0.0, 6.561, 0.0], [0.0, 11.481, 2.32], [0.0, 4.92, 2.32], [-2.32, 9.841, 2.32], [-2.32, 3.28, 2.32], [-2.32, 8.201, 4.639], [2.32, 8.201, 4.639], [-4.639, 6.561, 4.639], [0.0, 6.561, 4.639], [0.014, 11.478, 6.962], [-0.012, 4.944, 7.003], [-2.323, 9.885, 6.878], [-2.308, 3.276, 6.928], [-0.04, 6.653, 9.268], [2.342, 8.16, 9.267], [-2.364, 8.238, 9.228], [0.023, 13.051, 9.296], [2.409, 3.72, 11.093], [-2.386, 3.466, 11.31], [-0.042, 5.012, 11.654], [0.058, 11.664, 11.731], [-0.497, 5.46, 14.413], [2.666, 9.337, 14.655], [-3.097, 7.171, 14.664], [2.522, 5.97, 14.802], [-0.682, 9.54, 14.86], [-2.768, 8.946, 16.893], [1.323, 10.418, 16.908], [2.367, 7.596, 16.942], [-1.762, 6.073, 16.956], [0.823, 5.362, 16.985], [-1.25, 11.168, 16.996], [-4.375, 6.77, 16.992], [-0.649, 3.195, 16.997], [-0.189, 8.21, 17.116], [0.816, 11.903, 19.222], [-0.207, 1.701, 19.225], [-2.283, 7.519, 19.23], [-1.24, 4.61, 19.236], [1.354, 3.88, 19.234], [1.86, 9.013, 19.246], [-0.726, 9.705, 19.26], [2.88, 6.078, 19.262], [0.322, 6.78, 19.278], [2.372, 7.532, 21.528], [0.821, 5.341, 21.528], [-1.238, 11.174, 21.528], [-0.723, 3.156, 21.52], [-2.789, 8.986, 21.519], [-0.211, 8.258, 21.532], [-4.33, 6.8, 21.52], [-1.759, 6.068, 21.523], [1.336, 10.446, 21.525], [2.879, 6.07, 23.81], [1.338, 3.889, 23.812], [-0.722, 9.718, 23.816], [-0.209, 1.7, 23.799], [-2.271, 7.531, 23.804], [0.305, 6.801, 23.815], [0.819, 11.901, 23.813], [-1.242, 4.615, 23.812], [1.85, 8.99, 23.812]]}, "structure_relaxed_in_r2scan": {"lattice_angstrom": [[4.639, 6.561, 0.0], [-4.639, 6.561, 0.0], [0.743, -3.938, 45.049]], "species": ["W", "W", "W", "W", "W", "W", "W", "W", "W", "W", "W", "W", "W", "W", "W", "W", "W", "W", "Te", "Te", "Te", "Cd", "Te", "Te", "Cd", "Cd", "Te", "Cd", "Te", "Cd", "Te", "Te", "Cd", "Cd", "Te", "Te", "Cd", "Cd", "Te", "Te", "Cd", "Cd", "Te", "Te", "Cd", "Cd", "Te", "Te", "Cd", "Cd", "Te", "Te", "Cd", "Cd", "Te", "Te", "Cd", "Cd", "Cd", "Te", "Te", "Cd", "Cd", "Cd", "Te", "Te", "Cd", "Te", "Te", "Te", "Te", "W", "W", "W", "W", "W", "W", "W", "W", "W", "W", "W", "W", "W", "W", "W", "W", "W", "W", "W", "W", "W", "W", "W", "W", "W", "W", "W", "W", "W", "W", "W", "W", "W", "W", "W", "W"], "cartesian_positions_angstrom": [[-0.422, 4.15, -18.981], [-3.011, 4.911, -18.967], [-1.448, 7.089, -18.968], [1.122, 6.391, -18.972], [2.145, 3.451, -18.967], [3.709, 5.633, -18.946], [2.662, 8.552, -18.93], [0.08, 9.275, -18.916], [0.611, 1.267, -18.919], [-0.918, 5.602, -16.796], [1.616, 4.939, -16.786], [2.113, 10.024, -16.724], [-0.43, 10.745, -16.663], [3.219, 7.08, -16.69], [-3.492, 6.341, -16.663], [-1.981, 8.557, -16.695], [0.074, 2.734, -16.63], [0.612, 7.812, -16.606], [-1.519, 6.873, -14.525], [2.087, 3.57, -14.511], [2.5, 8.59, -14.403], [-0.16, 12.446, -14.208], [0.027, 5.089, -11.685], [0.073, 11.514, -11.566], [-2.167, 3.383, -11.558], [2.278, 3.544, -11.285], [2.3, 8.194, -9.324], [0.001, 6.47, -9.284], [-2.283, 8.189, -9.244], [0.006, 0.058, -9.258], [0.013, 11.492, -6.964], [-0.002, 4.905, -6.928], [-2.308, 9.852, -6.949], [-2.32, 3.256, -6.99], [-2.32, 8.201, -4.639], [2.32, 8.201, -4.639], [-4.639, 6.561, -4.639], [0.0, 6.561, -4.639], [0.0, 11.481, -2.32], [0.0, 4.92, -2.32], [-2.32, 9.841, -2.32], [-2.32, 3.28, -2.32], [-2.32, 8.201, 0.0], [2.32, 8.201, 0.0], [-4.639, 6.561, 0.0], [0.0, 6.561, 0.0], [0.0, 11.481, 2.32], [0.0, 4.92, 2.32], [-2.32, 9.841, 2.32], [-2.32, 3.28, 2.32], [-2.32, 8.201, 4.639], [2.32, 8.201, 4.639], [-4.639, 6.561, 4.639], [0.0, 6.561, 4.639], [0.009, 11.476, 6.948], [-0.013, 4.938, 6.981], [-2.327, 9.862, 6.922], [-2.315, 3.263, 6.96], [-0.028, 6.607, 9.289], [2.341, 8.152, 9.27], [-2.353, 8.213, 9.244], [0.023, 13.029, 9.315], [2.391, 3.674, 11.159], [-2.393, 3.472, 11.334], [-0.044, 4.995, 11.641], [0.034, 11.654, 11.734], [-0.574, 5.516, 14.448], [2.71, 9.335, 14.644], [-3.118, 7.247, 14.633], [2.42, 5.944, 14.784], [-0.635, 9.54, 14.845], [-2.767, 8.954, 16.938], [1.345, 10.429, 16.921], [2.373, 7.568, 16.991], [-1.778, 6.093, 16.972], [0.797, 5.369, 16.983], [-1.242, 11.169, 16.968], [-4.354, 6.781, 16.997], [-0.64, 3.174, 16.986], [-0.187, 8.23, 17.12], [0.821, 11.902, 19.235], [-0.198, 1.708, 19.241], [-2.277, 7.526, 19.237], [-1.23, 4.612, 19.238], [1.364, 3.886, 19.246], [1.864, 9.011, 19.25], [-0.714, 9.715, 19.272], [2.888, 6.076, 19.257], [0.326, 6.779, 19.289], [2.385, 7.534, 21.541], [0.832, 5.341, 21.533], [-1.228, 11.177, 21.542], [-0.716, 3.158, 21.533], [-2.777, 8.988, 21.535], [-0.198, 8.257, 21.544], [-4.32, 6.801, 21.535], [-1.751, 6.069, 21.536], [1.347, 10.449, 21.53], [2.889, 6.068, 23.806], [1.348, 3.886, 23.81], [-0.71, 9.718, 23.814], [-0.196, 1.698, 23.805], [-2.258, 7.529, 23.809], [0.312, 6.802, 23.815], [0.831, 11.897, 23.818], [-1.229, 4.613, 23.808], [1.865, 8.986, 23.813]]}}, {"contact_face": "(100)", "contact_strains_percent": [3.5, -2.4], "area_angstrom2": 60.9, "formula": "Cd16Te23W48", "electron_barrier_eV": 0.07, "hole_barrier_eV": 1.17, "interface_energy_J_per_m2": 2.17, "rough_electron_barriers_at_the_semiconductors_upper_and_lower_faces_from_the_field_in_its_middle_eV": [0.4, -0.25], "depth_of_the_deepest_atom_whose_bonding_differs_from_the_bulks_angstrom": 5.1, "k_mesh": [4, 4, 1], "largest_force_eV_per_angstrom": 0.08, "relaxation_settled": true, "thickest_mixed_layer_angstrom": 0.0, "contact_atoms": 48, "contact_atoms_over_3.6_angstrom_from_the_semiconductors": 29, "structure_from_the_learned_potential": {"lattice_angstrom": [[0.0, 6.561, 0.0], [-9.278, 0.0, 0.0], [2.187, 3.527, 34.922]], "species": ["W", "W", "W", "W", "W", "W", "W", "W", "W", "W", "W", "W", "W", "W", "W", "W", "W", "W", "Te", "Te", "Te", "Cd", "Te", "Te", "Te", "Te", "Cd", "Cd", "Te", "Te", "Cd", "Cd", "Te", "Te", "Cd", "Cd", "Te", "Te", "Cd", "Cd", "Te", "Te", "Cd", "Cd", "Te", "Te", "Cd", "Cd", "Te", "Te", "Cd", "Cd", "Cd", "Te", "Te", "Te", "Te", "W", "W", "W", "W", "W", "W", "W", "W", "W", "W", "W", "W", "W", "W", "W", "W", "W", "W", "W", "W", "W", "W", "W", "W", "W", "W", "W", "W", "W", "W"], "cartesian_positions_angstrom": [[-1.217, 3.264, -15.24], [-1.217, -0.027, -15.241], [-4.305, 3.265, -15.23], [-4.305, -0.029, -15.229], [-7.403, 3.266, -15.226], [-7.403, -0.03, -15.224], [-8.954, 1.622, -13.673], [-5.845, 1.622, -13.642], [-5.849, 4.899, -13.626], [-2.756, 4.898, -13.63], [-2.76, 1.622, -13.618], [-8.951, 4.899, -13.607], [-1.222, 3.219, -12.135], [-1.228, 0.025, -12.146], [-7.381, 3.174, -12.092], [-4.306, 3.28, -12.088], [-7.378, 0.068, -12.093], [-4.302, -0.048, -12.087], [-5.921, 4.899, -10.422], [-9.025, 1.624, -10.346], [-5.721, 1.615, -10.364], [-9.127, 4.928, -10.157], [-2.713, 3.295, -9.821], [-2.71, -0.073, -9.83], [-4.667, 5.123, -6.984], [0.009, 5.005, -7.202], [-2.388, 3.514, -6.732], [-6.934, 3.688, -6.465], [-2.32, 1.64, -4.639], [-6.959, 1.64, -4.639], [0.0, 0.0, -4.639], [-4.639, 0.0, -4.639], [0.0, 4.92, -2.32], [-4.639, 4.92, -2.32], [-6.959, 3.28, -2.32], [-2.32, 3.28, -2.32], [-6.959, 1.64, 0.0], [-2.32, 1.64, 0.0], [-4.639, 0.0, 0.0], [0.0, 0.0, 0.0], [-4.639, 4.92, 2.32], [0.0, 4.92, 2.32], [-2.32, 3.28, 2.32], [-6.959, 3.28, 2.32], [-2.32, 1.64, 4.639], [-6.959, 1.64, 4.639], [0.0, 0.0, 4.639], [-4.639, 0.0, 4.639], [0.016, 4.834, 6.828], [-4.738, 5.08, 7.033], [-6.899, 3.25, 6.925], [-2.473, 3.524, 6.752], [-8.312, 5.253, 9.443], [-8.078, 1.598, 9.474], [-1.941, 3.482, 10.052], [-2.301, 0.202, 10.059], [-5.363, 3.569, 10.212], [-0.577, 1.776, 11.761], [-3.59, 5.049, 11.854], [-3.584, 1.929, 11.86], [-0.633, 5.186, 11.86], [-6.79, 1.855, 11.895], [-6.821, 5.141, 11.942], [-5.214, 0.224, 13.31], [-8.3, 3.495, 13.338], [-8.314, 0.221, 13.384], [-2.117, 0.233, 13.386], [-2.095, 3.492, 13.386], [-5.222, 3.506, 13.389], [-0.568, 1.855, 14.968], [-3.674, 1.859, 14.966], [-3.674, 5.144, 14.967], [-6.758, 1.861, 14.98], [-0.57, 5.144, 14.982], [-6.762, 5.146, 14.983], [-2.122, 3.501, 16.53], [-8.307, 3.503, 16.526], [-5.21, 3.503, 16.534], [-2.126, 0.221, 16.532], [-8.306, 0.222, 16.535], [-5.211, 0.223, 16.52], [-3.67, 1.864, 18.131], [-0.577, 1.864, 18.125], [-6.756, 1.864, 18.133], [-3.667, 5.144, 18.132], [-0.578, 5.143, 18.13], [-6.755, 5.144, 18.123]]}, "structure_relaxed_in_r2scan": {"lattice_angstrom": [[0.0, 6.561, 0.0], [-9.278, 0.0, 0.0], [2.199, 3.522, 34.939]], "species": ["W", "W", "W", "W", "W", "W", "W", "W", "W", "W", "W", "W", "W", "W", "W", "W", "W", "W", "Te", "Te", "Te", "Cd", "Te", "Te", "Te", "Te", "Cd", "Cd", "Te", "Te", "Cd", "Cd", "Te", "Te", "Cd", "Cd", "Te", "Te", "Cd", "Cd", "Te", "Te", "Cd", "Cd", "Te", "Te", "Cd", "Cd", "Te", "Te", "Cd", "Cd", "Cd", "Te", "Te", "Te", "Te", "W", "W", "W", "W", "W", "W", "W", "W", "W", "W", "W", "W", "W", "W", "W", "W", "W", "W", "W", "W", "W", "W", "W", "W", "W", "W", "W", "W", "W", "W"], "cartesian_positions_angstrom": [[-1.225, 3.265, -15.244], [-1.226, -0.028, -15.246], [-4.315, 3.26, -15.234], [-4.313, -0.024, -15.23], [-7.408, 3.266, -15.229], [-7.406, -0.029, -15.231], [-8.957, 1.618, -13.662], [-5.85, 1.619, -13.638], [-5.867, 4.897, -13.616], [-2.771, 4.9, -13.646], [-2.761, 1.62, -13.641], [-8.96, 4.897, -13.603], [-1.235, 3.236, -12.144], [-1.241, 0.002, -12.154], [-7.406, 3.156, -12.127], [-4.306, 3.299, -12.094], [-7.4, 0.091, -12.122], [-4.303, -0.069, -12.09], [-5.946, 4.897, -10.441], [-9.055, 1.622, -10.356], [-5.705, 1.614, -10.381], [-9.054, 4.918, -10.279], [-2.714, 3.374, -9.834], [-2.712, -0.137, -9.853], [-4.66, 5.104, -6.968], [0.032, 5.054, -7.212], [-2.331, 3.577, -6.69], [-6.955, 3.705, -6.459], [-2.32, 1.64, -4.639], [-6.959, 1.64, -4.639], [0.0, 0.0, -4.639], [-4.639, 0.0, -4.639], [0.0, 4.92, -2.32], [-4.639, 4.92, -2.32], [-6.959, 3.28, -2.32], [-2.32, 3.28, -2.32], [-6.959, 1.64, 0.0], [-2.32, 1.64, 0.0], [-4.639, 0.0, 0.0], [0.0, 0.0, 0.0], [-4.639, 4.92, 2.32], [0.0, 4.92, 2.32], [-2.32, 3.28, 2.32], [-6.959, 3.28, 2.32], [-2.32, 1.64, 4.639], [-6.959, 1.64, 4.639], [0.0, 0.0, 4.639], [-4.639, 0.0, 4.639], [-0.017, 4.848, 6.853], [-4.812, 5.102, 7.01], [-6.96, 3.188, 7.02], [-2.526, 3.654, 6.594], [-8.317, 5.243, 9.507], [-7.979, 1.555, 9.485], [-1.929, 3.507, 10.195], [-2.28, 0.207, 10.179], [-5.364, 3.568, 10.179], [-0.512, 1.776, 11.856], [-3.676, 5.06, 11.926], [-3.69, 1.928, 11.923], [-0.573, 5.175, 11.936], [-6.746, 1.907, 11.926], [-6.76, 5.127, 11.973], [-5.213, 0.232, 13.386], [-8.293, 3.495, 13.391], [-8.306, 0.208, 13.407], [-2.118, 0.227, 13.375], [-2.104, 3.481, 13.389], [-5.21, 3.51, 13.439], [-0.569, 1.858, 14.983], [-3.658, 1.855, 15.002], [-3.663, 5.146, 15.002], [-6.759, 1.858, 15.015], [-0.573, 5.141, 14.992], [-6.76, 5.145, 15.027], [-2.117, 3.499, 16.552], [-8.306, 3.498, 16.556], [-5.207, 3.501, 16.562], [-2.115, 0.219, 16.546], [-8.304, 0.22, 16.56], [-5.206, 0.223, 16.56], [-3.658, 1.861, 18.156], [-0.574, 1.861, 18.13], [-6.754, 1.861, 18.154], [-3.664, 5.141, 18.156], [-0.571, 5.14, 18.137], [-6.75, 5.14, 18.151]]}}], "notes_on_the_results": {"notes": ["in cells 1, 2, 3 and 4 the two interfaces together are rich in the semiconductor's anions, as the search could choose among a face's endings and add atoms; a real contact with fewer to draw on could have another barrier", "at electron barriers under 0.12 eV the Fermi level is inside r²SCAN's own conduction band, whose electrons may hold the barrier up", "the search could add or remove atoms at the chemical potentials given, as if from a reservoir, and the interface energy includes what that gained; had the two crystals been their only source, with pure elements left over, the same cells would give 2.54 J/m², or less if those elements reacted in turn", "the calculated gap is 0.2 to 0.4 eV narrower than the measured one"]}, "run_times": ["structure search with the learned potential PET-MAD, 4 runs (87 to 110 atoms): 480 to 646 s each on 16 vCPUs (AMD EPYC).", "r²SCAN relaxation in our DFT code, 4 runs (87 to 110 atoms): 119 to 566 s each on 16 vCPUs (AMD EPYC, Intel Xeon).", "r²SCAN single point in our DFT code (110 atoms): 1,431 s on 16 vCPUs (Intel Xeon).", "r²SCAN single point in our DFT code, 3 runs (87 to 108 atoms): 114 to 403 s each on 16 vCPUs (AMD EPYC)."]}